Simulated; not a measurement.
{"defect": "interstitial Ga", "place": "5.1 Å into the amorphous Al₂O₃ from interface 2, amorphous InGaZnO₄ over amorphous Al₂O₃", "stack": "amorphous Al₂O₃ on amorphous InGaZnO₄", "series": ["interstitial Ga in a stack of amorphous Al₂O₃ on amorphous InGaZnO₄, by its depth at interface 2, amorphous InGaZnO₄ over amorphous Al₂O₃"], "model": "The clean cell has 270 atoms and is 11.0 × 11.0 Å in the plane. It repeats 14 Å of amorphous InGaZnO₄ and 11 Å of amorphous Al₂O₃, with no vacuum. The periodic stack has 14 Å of amorphous InGaZnO₄ and 11 Å of amorphous Al₂O₃, with two abrupt interfaces and no hydrogen. Both glasses were melted and quenched together, with walls to keep their cations from mixing, on the learned potential NEP89, and then annealed on the learned potential PET-MAD, while a restraint kept the layers from polarising along the normal. This one was chosen from 8 that r²SCAN relaxed, by their energies, gaps, built-in fields and odd coordinations. r²SCAN aged it by keeping whichever of 630 local disturbances lowered it, and relaxed its atoms and its period at a fixed area. The disorder of so small a cell leaves a built-in field of about 0.4 V/nm in the amorphous InGaZnO₄, in r²SCAN. It is one model of many possible local structures.", "method": "Plane-wave PAW DFT in our DFT code, with waves that fade out about a cutoff of 510 eV and end at 561, the one k-point (¼, ¼, ¼) and 0.01 eV of Gaussian smearing. The meta-GGA r²SCAN and the screened hybrid HSE06 each relaxed all the atoms, at a fixed lattice. The learned potential PET-MAD, which knows no charge, relaxed 86 starts near this site and proposed 32 forms. Rough neutral single points, and then the relaxed states' orbitals, suggested which charges could be stable with the Fermi level between about 0.1 and 4.2 eV on HSE06's scale below. No charge past ±4 was tried, nor past ±2 in a cell that differs from the clean one only by an O atom or an added H. r²SCAN relaxed the likeliest forms, and some that were built by rule, with the charge +3, +2, +1 or 0. In each charge that it held, it also relaxed any new form among the lowest two that another learned potential found from those forms and 32 or more distortions. That search had two rounds, whose starts and forms are counted together, repeats included. The second had more and other distortions, and handed up to twice as many forms to r²SCAN. In the end, in the model of the images, one Gaussian and its dipole were replaced, unless that gave a lower energy, by three Gaussian charges of either sign, at the defect's centre and 4 Å above and below it, which add up to its own and are fitted to the far atoms' potential. The forms were then ranked again. HSE06 relaxed the lowest of them and further starts, with the charge +3, +2 or +1. Each charge's lowest state was then solved again, in every functional, with a free spin and a search for lower electronic states. A charge counts only if it stays at the defect. Its periodic images are removed by this study's own solution of Komsa and Pasquarello's model, with a Gaussian charge and a fitted dipole between layers of calculated permittivity, lined up at the far atoms. As a check, HSE06 relaxed each state again in a cell of twice the area, without that search. A layer's band edges are calculated apart, in the same functional on a k-mesh, and lined up by the potential at its inner atoms. They are the bulk material's, and lack a thin layer's confinement, though a monolayer's are those of the lone sheet. A crystal's have r²SCAN's shift from spin–orbit coupling, which nothing else has, and a glass's lie in the tails of its bands. No energy has vibrations or temperature.", "known_errors": "Against 10 measured levels of dangling bonds at Si and SiC under SiO₂, HSE06 was 0.58 eV off on average (28% of the gap). That failed our check, as it did no better between like cases than predicting no change. On Si its +1/0 levels were on average 0.31 eV too low (28%), and its 0/−1 levels 0.13 eV too high (12%). On SiC those of a C adatom over a second-layer C, which may not be the measured centre, were 2.01 eV too high (62%). Against 46 measured levels of main-group defects in bulk crystals, placed in the middle of such stacks' channels, HSE06 gave a value for 43, and was 0.13 eV off on average (7% of the gap). That missed our marks, but beat predicting no change between like cases. Against 24 measured levels of transition metals placed likewise, HSE06 was 0.18 eV off on average (13% of the gap). That passed our check. Against 9 measured levels in insulators, which are less surely assigned, HSE06 gave a value for 7, and was 0.54 eV off on average (8% of the insulator's calculated gap), mostly too low. That missed our marks, but beat predicting no change between like cases. Against 36 measured valence offsets at insulators, HSE06 was 0.73 eV off on average (36% of their size), mostly too low. That missed our marks, but beat predicting no change between like cases. HSE06's isotropic hyperfine couplings were a median of 22% from 9 measured ones. That missed our marks, but beat predicting no change between like cases. This stack's HSE06 barrier for holes from amorphous InGaZnO₄ into amorphous Al₂O₃, as a mean over its interfaces, is 1.21 eV (127%) under one laboratory's measurement, and has the opposite sign, so which side's band edge is the higher is probably wrong here. A 4×4 k-mesh moved r²SCAN's formation energies of seven defects by up to 0.03 eV (about 1%) in a stack on Si that is 12 Å wide, and a Si vacancy's by 0.18 eV (about 5%) in one of 11 Å. The search for forms had one round unless the method says two, and it can miss a lower one, above all in a glass. After one round, a harder search put some charge over 0.1 eV lower in r²SCAN in 18 of 70 random defects, by 0.55 eV on average (19% of those formation energies) and up to 1.3. After two, a third round did so in 8 of 50 others, by 0.47 eV on average (23% of those formation energies) and up to 1.0. A state with fewer than two unpaired electrons had our DFT code's light search for lower electronic states, and its standard one lowered none of 180 such states. In 139 defects, VASP's r²SCAN levels on the same structures differed by 0.02 eV on average (0.8% of the first layer's HSE06 gap).", "notes": ["A cell of twice the area moves HSE06's energy of charge +3 by -0.16 eV, so the values aren't converged to better than that.", "In a cell of twice the area, charge +3 relaxed to other bonds, which is part of its change there.", "The defect may have further levels in its own layer's wider gap, since a charge whose orbital lies in the bands of amorphous InGaZnO₄ can't be kept on it here.", "In HSE06 the valence band of amorphous Al₂O₃ reaches into the gap of amorphous InGaZnO₄, to 0.31 eV, so a level or a Fermi level under that lies in that band.", "At a level outside the gap of amorphous InGaZnO₄, one of the two charges would in time give its carrier to those bands. It stays at the defect here, since this thin cell's gap is wider or its own atoms hold it.", "In the cell of twice the area, the stack rearranged far from the defect in charge +2, so that gives no check."], "conventions": "Edges, levels and orbitals count from each functional's own valence edge of amorphous InGaZnO₄, where that layer comes nearest to the defect. A formation energy has the Fermi level there, and exchanges atoms with α-Ga. A solid element has its r²SCAN structure, a dense k-mesh, and no spin unless it's Cr, Mn, Fe, Co or Ni. A hybrid's energy for a metal is a doubtful zero, as the program often warned there of an unstable state, and its search lowered Co and Ni by 0.1 to 0.3 eV an atom. Atoms keep their numbers in the clean stack. The near atoms' places count from the defect's centre, with z across the layers. Each is at its periodic image nearest that, so a bond may cross the cell's edge. An IAO charge is an atom's charge in our DFT code's intrinsic atomic orbitals. A distortion includes any shift of whole layers against each other, which so small a cell can exaggerate.", "band_edges_eV": {"HSE06": {"amorphous InGaZnO₄": {"valence": 0.0, "conduction": 2.62}, "amorphous Al₂O₃": {"valence": 0.31, "conduction": 5.75}}, "HISS": {"amorphous InGaZnO₄": {"valence": 0.0, "conduction": 3.55}, "amorphous Al₂O₃": {"valence": 0.25, "conduction": 6.76}}, "TASK": {"amorphous InGaZnO₄": {"valence": 0.0, "conduction": 2.47}, "amorphous Al₂O₃": {"valence": 0.22, "conduction": 6.34}}, "r²SCAN": {"amorphous InGaZnO₄": {"valence": 0.0, "conduction": 1.51}, "amorphous Al₂O₃": {"valence": 0.28, "conduction": 4.66}}}, "lowest held charges as the Fermi level rises through the gap of amorphous InGaZnO₄": {"HSE06": ["+3"], "HISS": ["+3"], "TASK": ["+3"], "r²SCAN": ["+3"]}, "charge_transition_levels": [{"charges": "+3/+2", "eV": {"HSE06": 3.65, "HISS": 4.32, "TASK": 2.69, "r²SCAN": 2.62}, "against amorphous InGaZnO₄": {"over the conduction edge": ["HSE06", "HISS", "TASK", "r²SCAN"]}, "in_HSE06": {"both_charges_can_be_the_lowest": false, "mass_weighted_distortion_angstrom_root_u": 9.5, "note": "The two charges differ in their bonds, so the distortion and any relaxation energy include that rebonding, which may have a barrier.", "note_on_the_distortion": "Its largest move is O73's, about 7 Å from the defect, and may be a rearrangement of the stack's own. The atoms within 5 Å of the defect give 4.3 Å√u.", "from the edges of amorphous InGaZnO₄, eV": {"over_valence": 3.65, "under_conduction": -1.02}, "from the edges of amorphous Al₂O₃, eV": {"over_valence": 3.34, "under_conduction": 2.1}, "at the fixed atoms of charge +2": {"vertical_level_eV": 1.53, "relaxation_energy_eV": 2.12}}}, {"charges": "+3/+1", "eV": {"HSE06": 3.46, "HISS": 4.16, "TASK": 2.71, "r²SCAN": 2.51}, "against amorphous InGaZnO₄": {"over the conduction edge": ["HSE06", "HISS", "TASK", "r²SCAN"]}, "in_HSE06": {"both_charges_can_be_the_lowest": true, "mass_weighted_distortion_angstrom_root_u": 13.5, "note": "The two charges differ in their bonds, so the distortion and any relaxation energy include that rebonding, which may have a barrier.", "from the edges of amorphous InGaZnO₄, eV": {"over_valence": 3.46, "under_conduction": -0.84}, "from the edges of amorphous Al₂O₃, eV": {"over_valence": 3.15, "under_conduction": 2.29}, "eV in a cell of twice the area": 3.54}}, {"charges": "+2/+1", "eV": {"HSE06": 3.28, "HISS": 3.99, "TASK": 2.74, "r²SCAN": 2.41}, "against amorphous InGaZnO₄": {"over the conduction edge": ["HSE06", "HISS", "TASK", "r²SCAN"]}, "in_HSE06": {"both_charges_can_be_the_lowest": false, "note": "The two charges differ in their bonds, so the distortion and any relaxation energy include that rebonding, which may have a barrier.", "from the edges of amorphous InGaZnO₄, eV": {"over_valence": 3.28, "under_conduction": -0.65}, "from the edges of amorphous Al₂O₃, eV": {"over_valence": 2.97, "under_conduction": 2.47}, "at the fixed atoms of charge +1": {"vertical_level_eV": 1.36, "relaxation_energy_eV": 1.92}}}], "U = E(q+1) + E(q−1) − 2E(q), in eV, by q": {"+2": {"HSE06": -0.37, "HISS": -0.33, "TASK": 0.06, "r²SCAN": -0.21}}, "charge_states": [{"charge": "+3", "formation_energy_eV": {"HSE06": -8.32, "HISS": -10.23, "r²SCAN": -5.66}, "in_HSE06": {"net_spin_moment_mu_B": 0, "atoms": [{"atom": "Ga271", "bonds_angstrom": {"O251": 1.833, "O212": 1.845, "O107": 1.849, "O220": 1.994}, "bond_angles_degrees": [90.4, 93.5, 98.4, 118.5, 121.8, 135.8], "iao_charge": 1.2}, {"atom": "Ga9", "bonds_angstrom": {"O128": 1.816, "O93": 1.838, "O92": 1.913, "O96": 2.019}, "bond_angles_degrees": [79.5, 100.1, 101.2, 111.0, 117.3, 145.3], "iao_charge": 1.06, "iao_charge_in_the_clean_stack": 1.07}, {"atom": "O89", "bonds_angstrom": {"Al160": 1.765, "Ga5": 1.93, "Al143": 2.042}, "bond_angles_degrees": [103.7, 117.4, 130.5], "iao_charge": -0.83, "iao_charge_in_the_clean_stack": -0.79}, {"atom": "O97", "bonds_angstrom": {"Al165": 1.779, "Al170": 1.801, "Al187": 1.817}, "bond_angles_degrees": [110.4, 116.3, 120.9], "iao_charge": -0.9, "iao_charge_in_the_clean_stack": -0.84}, {"atom": "Zn46", "bonds_angstrom": {"O114": 1.888, "O65": 1.903, "O136": 2.078}, "bond_angles_degrees": [88.3, 117.7, 133.9], "iao_charge": 1.54, "iao_charge_in_the_clean_stack": 1.54}, {"atom": "O92", "bonds_angstrom": {"Al187": 1.76, "Al143": 1.905, "Ga9": 1.913}, "bond_angles_degrees": [94.8, 116.1, 133.8], "iao_charge": -0.87, "iao_charge_in_the_clean_stack": -0.93}, {"atom": "Al145", "bonds_angstrom": {"O137": 1.755, "O199": 1.759, "O219": 1.79, "O71": 1.791}, "bond_angles_degrees": [88.1, 90.3, 100.3, 110.2, 128.1, 133.7], "iao_charge": 1.36, "iao_charge_in_the_clean_stack": 1.31}, {"atom": "O211", "bonds_angstrom": {"Al184": 1.89, "Al141": 1.89, "Al190": 1.896}, "bond_angles_degrees": [92.5, 100.4, 122.1], "iao_charge": -0.89, "iao_charge_in_the_clean_stack": -0.89}], "new_bonds_angstrom": {"Ga9–O96": 2.02, "O73–Al151": 1.96, "O107–Ga271": 1.85, "O139–Al141": 2.11, "Al162–O239": 1.91, "Al190–O211": 1.9, "Al192–O216": 1.98, "O212–Ga271": 1.84, "O220–Ga271": 1.99, "O251–Ga271": 1.83}, "broken_bonds_angstrom": {"Ga9–O89": 2.64, "Ga9–O97": 2.92, "Zn46–O92": 2.8, "Al145–O211": 2.76, "Al151–O233": 2.68, "Al162–O212": 2.94, "Al165–O251": 2.82}, "largest_move_of_a_host_atom_angstrom": {"within 5 Å": 0.93, "beyond": 0.69}, "included_correction_for_periodic_images_eV": 0.98, "near_atoms_angstrom": {"Ga271": [0.55, -0.13, 0.21], "O212": [0.33, 1.7, 0.32], "O251": [-0.62, -0.47, 1.59], "O220": [0.3, -1.12, -1.5], "O107": [2.38, -0.18, -0.01], "O71": [-2.78, 0.5, -0.04], "O228": [1.48, 1.35, -2.05], "Al159": [-2.43, -0.77, 1.32], "O201": [1.39, -2.49, 0.61], "Al165": [-0.04, 2.26, 1.94], "Al188": [1.97, -0.45, -2.21], "Al156": [0.44, 2.69, -1.25], "Al167": [0.51, -2.87, -0.81], "O79": [-1.48, 2.46, -1.27], "Al183": [-1.01, -0.95, -2.83], "O234": [-1.03, -3.02, -0.07], "Al187": [-0.11, -0.45, 3.33], "O199": [-2.34, -1.64, -1.96], "O205": [-0.79, 0.69, -3.35], "O97": [0.52, 1.25, 3.28], "Al190": [3.13, -1.97, 0.13], "Al145": [-3.56, -0.71, -1.1], "O219": [-3.51, -1.86, 0.26], "Al170": [2.25, 1.61, 3.66], "O92": [-1.31, -0.09, 4.56], "O211": [4.86, -1.38, -0.39], "Al184": [4.62, -1.25, -2.26], "O137": [-4.7, -0.42, -2.4], "Al160": [-2.53, 3.57, 3.08], "Al143": [-3.13, 0.47, 4.49], "O89": [-2.62, 2.44, 4.44], "Al141": [-5.3, -2.87, 0.41], "Ga9": [-0.8, 1.2, 5.88], "O136": [-3.64, -1.41, 4.79], "O114": [-1.36, -3.87, 5.32], "Zn46": [-2.21, -2.32, 5.99], "O93": [-0.06, 2.85, 6.18], "O96": [-2.76, 0.96, 6.34], "O128": [0.25, 0.18, 6.97], "Ga5": [-3.29, 3.14, 6.11], "O65": [-3.32, -1.97, 7.49]}}, "change of HSE06's formation energy in a cell of twice the area, eV": -0.16, "higher_forms_without_the_electronic_search": {"HSE06": [{"eV_higher": 0.33, "net_spin_moment_mu_B": 0, "new_bonds_angstrom": {"Ga9–O96": 2.02, "O73–Al151": 1.94, "O107–Ga271": 1.83, "O111–Al186": 2.0, "O139–Al141": 1.95, "Al190–O211": 1.91, "Al192–O216": 1.98, "O212–Ga271": 1.87, "O228–Ga271": 1.84, "O251–Ga271": 1.86}, "broken_bonds_angstrom": {"Ga9–O89": 2.82, "Ga9–O97": 2.94, "In25–O229": 2.53, "Zn46–O92": 2.91, "O82–Al149": 2.51, "O107–Al188": 2.89, "O111–Al141": 2.52, "Al145–O211": 2.78, "Al151–O233": 2.56, "Al162–O212": 2.69, "Al165–O251": 2.84, "Al171–O228": 2.7, "Al176–O228": 2.99}}], "r²SCAN": [{"eV_higher": 0.28, "net_spin_moment_mu_B": 0, "new_bonds_angstrom": {"Ga9–O96": 2.03, "Zn46–O77": 2.3, "O73–Al151": 1.95, "O98–Al182": 2.09, "O107–Ga271": 1.83, "O111–Al186": 2.0, "O139–Al141": 1.95, "Al190–O211": 1.91, "Al192–O216": 1.97, "O212–Ga271": 1.87, "O228–Ga271": 1.85, "O251–Ga271": 1.86}, "broken_bonds_angstrom": {"Ga9–O89": 2.83, "Ga9–O97": 2.93, "In25–O229": 2.56, "Zn46–O92": 2.86, "O107–Al188": 2.9, "O111–Al141": 2.53, "Al145–O211": 2.77, "Al151–O233": 2.52, "Al162–O212": 2.74, "Al165–O251": 2.84, "Al171–O228": 2.73, "Al176–O228": 3.03}}, {"eV_higher": 0.35, "net_spin_moment_mu_B": 0, "new_bonds_angstrom": {"Ga9–O96": 2.08, "O98–Al182": 1.94, "O107–Ga271": 1.83, "Al145–O205": 1.95, "Al190–O211": 1.89, "Al192–O216": 1.97, "O212–Ga271": 1.89, "O228–Ga271": 1.85, "O251–Ga271": 1.86}, "broken_bonds_angstrom": {"Ga9–O97": 2.73, "O82–Al149": 2.53, "O98–Al192": 2.32, "O107–Al188": 2.78, "Al145–O211": 3.14, "Al162–O212": 2.63, "Al165–O251": 2.87, "Al171–O205": 3.82, "Al171–O228": 2.95, "Al172–O229": 2.36, "Al176–O228": 3.12}}, {"eV_higher": 0.47, "net_spin_moment_mu_B": 0, "new_bonds_angstrom": {"Ga9–O96": 2.03, "O73–Al151": 1.96, "O82–Al176": 2.06, "O107–Ga271": 1.87, "O139–Al141": 2.02, "O212–Ga271": 1.87, "O220–Ga271": 2.2, "O228–Ga271": 2.05, "O251–Ga271": 1.9}, "broken_bonds_angstrom": {"Ga9–O89": 2.71, "Ga9–O97": 2.92, "Zn46–O92": 2.82, "O82–Al149": 2.83, "O107–Al188": 2.52, "Al151–O233": 2.56, "Al162–O212": 2.82, "Al165–O251": 2.81, "Al176–O228": 2.45}}, {"eV_higher": 0.55, "net_spin_moment_mu_B": 0, "new_bonds_angstrom": {"Ga9–O96": 2.04, "O82–Al176": 2.07, "O107–Ga271": 1.87, "O139–Al141": 2.11, "O212–Ga271": 1.86, "O220–Ga271": 2.11, "O228–Ga271": 2.2, "O251–Ga271": 1.9}, "broken_bonds_angstrom": {"Ga9–O89": 2.39, "Ga9–O97": 2.88, "Zn46–O92": 2.65, "O82–Al149": 2.78, "O107–Al188": 2.47, "Al162–O212": 2.9, "Al165–O251": 2.82, "Al176–O228": 2.31}}, {"eV_higher": 0.92, "net_spin_moment_mu_B": 0, "new_bonds_angstrom": {"Ga9–O96": 2.1, "In39–O117": 2.42, "O71–Ga271": 2.0, "Al162–O239": 1.91, "Al167–O200": 2.19, "Al192–O216": 2.02, "O212–Ga271": 1.82, "O220–Ga271": 1.91, "O251–Ga271": 1.85}, "broken_bonds_angstrom": {"Ga9–O97": 2.76, "In25–O229": 2.57, "In39–O72": 3.06, "O98–Al192": 2.37, "Al162–O212": 3.06, "Al165–O251": 2.89, "Al168–O250": 2.55, "Al184–O200": 2.61}}, {"eV_higher": 1.06, "net_spin_moment_mu_B": 0, "new_bonds_angstrom": {"O82–Al176": 2.15, "O107–Ga271": 1.85, "Al165–O196": 1.85, "Al190–O211": 1.93, "O212–Ga271": 1.83, "O220–Ga271": 2.14, "O251–Ga271": 1.83}, "broken_bonds_angstrom": {"O82–Al149": 2.66, "O97–Al165": 3.62, "Al145–O211": 2.83, "Al162–O212": 3.11, "Al165–O251": 3.83}}]}}, {"charge": "+2", "formation_energy_eV": {"HSE06": -4.67, "HISS": -5.91, "r²SCAN": -3.04}, "in_HSE06": {"net_spin_moment_mu_B": 1, "atoms": [{"atom": "Ga271", "bonds_angstrom": {"O212": 1.882, "O251": 1.919, "O107": 1.964}, "bond_angles_degrees": [92.6, 96.5, 128.0], "iao_charge": 0.83}, {"atom": "Ga9", "bonds_angstrom": {"O128": 1.844, "O93": 1.879, "O89": 2.046, "O92": 2.048, "O96": 2.114}, "iao_charge": 1.06, "iao_charge_in_the_clean_stack": 1.07}, {"atom": "O97", "bonds_angstrom": {"Al165": 1.811, "Al170": 1.824, "Al187": 1.854}, "bond_angles_degrees": [106.5, 113.0, 117.4], "iao_charge": -0.88, "iao_charge_in_the_clean_stack": -0.84}, {"atom": "Al145", "bonds_angstrom": {"O137": 1.763, "O199": 1.778, "O71": 1.789, "O219": 1.799}, "bond_angles_degrees": [87.2, 88.8, 99.5, 113.7, 129.7, 131.2], "iao_charge": 1.36, "iao_charge_in_the_clean_stack": 1.31}, {"atom": "O211", "bonds_angstrom": {"Al141": 1.832, "Al184": 1.891, "Al190": 1.933}, "bond_angles_degrees": [92.7, 99.0, 123.0], "iao_charge": -0.89, "iao_charge_in_the_clean_stack": -0.89}, {"atom": "Al162", "bonds_angstrom": {"O123": 1.793, "O207": 1.858, "O222": 1.861, "O239": 1.934, "O269": 1.964}, "iao_charge": 1.33, "iao_charge_in_the_clean_stack": 1.33}, {"atom": "O212", "bonds_angstrom": {"Al165": 1.731, "Al156": 1.822, "Ga271": 1.882}, "bond_angles_degrees": [110.2, 111.2, 136.8], "iao_charge": -0.85, "iao_charge_in_the_clean_stack": -0.9}, {"atom": "Al165", "bonds_angstrom": {"O212": 1.731, "O244": 1.76, "O222": 1.786, "O97": 1.811}, "bond_angles_degrees": [101.6, 102.0, 102.4, 109.7, 116.2, 123.7], "iao_charge": 1.35, "iao_charge_in_the_clean_stack": 1.35}], "new_bonds_angstrom": {"Ga9–O96": 2.11, "O107–Ga271": 1.96, "Al162–O239": 1.93, "Al190–O211": 1.93, "O212–Ga271": 1.88, "O251–Ga271": 1.92}, "broken_bonds_angstrom": {"Ga9–O97": 2.63, "Al145–O211": 2.75, "Al162–O212": 2.73, "Al165–O251": 2.67}, "largest_move_of_a_host_atom_angstrom": {"within 5 Å": 0.89, "beyond": 0.41}, "hirshfeld_spins": {"Ga271": 0.47, "O220": 0.1, "O251": 0.08}, "hyperfine_couplings_MHz": [{"atom": "Ga271", "isotope": "Ga-69", "isotropic": 5698.1, "principal_values": [5619.9, 5625.0, 5849.4]}, {"atom": "O251", "isotope": "O-17", "isotropic": -109.5, "principal_values": [-133.8, -97.4, -97.2]}, {"atom": "O220", "isotope": "O-17", "isotropic": -88.9, "principal_values": [-120.1, -73.4, -73.3]}, {"atom": "O107", "isotope": "O-17", "isotropic": -71.4, "principal_values": [-89.4, -62.6, -62.3]}], "localised_orbitals": [{"eV": 2.29, "spin": "up", "filling": 1.0, "share_on_the_near_atoms": 0.92, "largest_shares": {"Ga271": 0.47, "O220": 0.12, "O251": 0.08}}, {"eV": 4.46, "spin": "down", "filling": 0.0, "share_on_the_near_atoms": 0.69, "largest_shares": {"Ga271": 0.34, "O220": 0.08, "O251": 0.07}}], "included_correction_for_periodic_images_eV": 0.42, "near_atoms_angstrom": {"Ga271": [0.39, 0.0, 0.18], "O251": [-0.67, -0.3, 1.76], "O212": [0.37, 1.86, 0.42], "O107": [2.33, -0.18, -0.02], "O220": [0.39, -1.49, -1.94], "O228": [1.42, 1.34, -2.06], "O71": [-2.81, 0.55, 0.0], "Al159": [-2.43, -0.71, 1.38], "Al188": [1.91, -0.51, -2.22], "Al156": [0.44, 2.7, -1.2], "Al167": [0.53, -2.9, -0.85], "Al165": [-0.05, 2.29, 2.04], "O201": [1.48, -2.64, 0.57], "O234": [-0.99, -2.98, -0.04], "O79": [-1.51, 2.51, -1.24], "Al183": [-1.03, -1.07, -2.88], "Al187": [-0.1, -0.43, 3.44], "O205": [-0.83, 0.62, -3.32], "O199": [-2.37, -1.69, -1.94], "O244": [-1.77, 2.62, 1.9], "Al190": [3.13, -1.97, 0.13], "O269": [2.56, 1.87, 1.99], "O97": [0.46, 1.34, 3.5], "Al145": [-3.56, -0.65, -1.11], "O219": [-3.54, -1.85, 0.23], "O239": [2.19, 3.31, -0.75], "Al162": [2.32, 3.63, 1.15], "O222": [0.84, 3.82, 2.25], "Al170": [2.24, 1.65, 3.72], "O92": [-1.37, -0.25, 4.66], "O211": [4.88, -1.34, -0.4], "Al184": [4.6, -1.24, -2.27], "O137": [-4.7, -0.4, -2.43], "O89": [-2.26, 2.43, 4.67], "O207": [2.18, 5.41, 0.63], "O123": [4.01, 4.09, 1.55], "Al141": [-5.27, -2.74, 0.41], "Ga9": [-0.87, 1.4, 5.76], "O128": [0.15, 0.32, 6.85], "O93": [0.02, 2.97, 6.28], "O96": [-2.85, 0.91, 6.34]}}, "higher_forms_without_the_electronic_search": {"r²SCAN": [{"eV_higher": 0.33, "net_spin_moment_mu_B": 1, "new_bonds_angstrom": {"Ga9–O96": 2.12, "O82–Al176": 2.15, "O107–Ga271": 1.97, "O212–Ga271": 1.92, "O251–Ga271": 1.97}, "broken_bonds_angstrom": {"Ga9–O97": 2.65, "O82–Al149": 2.68, "O107–Al188": 2.51, "Al162–O212": 2.72, "Al165–O251": 2.63}}, {"eV_higher": 0.56, "net_spin_moment_mu_B": 1, "new_bonds_angstrom": {"Ga9–O96": 2.15, "O98–Al182": 2.1, "O107–Ga271": 1.92, "Al145–O205": 1.97, "Al190–O211": 1.91, "O212–Ga271": 1.92, "O251–Ga271": 1.95}, "broken_bonds_angstrom": {"Ga9–O97": 2.59, "O82–Al149": 2.52, "O107–Al188": 2.58, "Al145–O211": 3.16, "Al162–O212": 2.84, "Al165–O251": 2.59, "Al171–O205": 3.56, "Al176–O228": 2.73}}, {"eV_higher": 0.66, "net_spin_moment_mu_B": 1, "new_bonds_angstrom": {"O82–Al176": 2.11, "O107–Ga271": 2.0, "Al165–O196": 1.84, "O212–Ga271": 1.91, "O251–Ga271": 1.9}, "broken_bonds_angstrom": {"O82–Al149": 2.69, "O97–Al165": 3.73, "O107–Al188": 2.38, "Al162–O212": 2.73, "Al165–O251": 3.85, "Al189–O196": 2.39}}]}}, {"charge": "+1", "formation_energy_eV": {"HSE06": -1.4, "HISS": -1.92, "r²SCAN": -0.63}, "in_HSE06": {"net_spin_moment_mu_B": 0, "atoms": [{"atom": "Ga271", "bonds_angstrom": {"O212": 1.955, "O251": 2.083}, "bond_angles_degrees": [81.1], "iao_charge": 0.52}, {"atom": "Al162", "bonds_angstrom": {"O123": 1.809, "O222": 1.848, "O207": 1.88, "O239": 1.947, "O269": 2.012}, "iao_charge": 1.33, "iao_charge_in_the_clean_stack": 1.33}, {"atom": "O212", "bonds_angstrom": {"Al165": 1.736, "Al156": 1.79, "Ga271": 1.955}, "bond_angles_degrees": [104.5, 105.2, 142.8], "iao_charge": -0.87, "iao_charge_in_the_clean_stack": -0.9}], "new_bonds_angstrom": {"Al162–O239": 1.95, "O212–Ga271": 1.96, "O251–Ga271": 2.08}, "broken_bonds_angstrom": {"Al162–O212": 2.66}, "largest_move_of_a_host_atom_angstrom": {"within 5 Å": 0.88, "beyond": 0.24}, "localised_orbitals": [{"eV": 2.06, "spin": "both", "filling": 1.0, "share_on_the_near_atoms": 0.92, "largest_shares": {"Ga271": 0.48, "O220": 0.1, "O251": 0.08}}], "included_correction_for_periodic_images_eV": 0.1, "near_atoms_angstrom": {"Ga271": [0.0, 0.0, 0.0], "O212": [0.39, 1.87, 0.4], "O251": [-0.76, 0.08, 1.94], "O107": [2.46, -0.25, -0.11], "O220": [0.45, -1.66, -2.07], "O228": [1.46, 1.33, -2.05], "Al159": [-2.42, -0.66, 1.37], "Al165": [-0.13, 2.09, 2.04], "Al188": [1.95, -0.54, -2.15], "Al156": [0.45, 2.69, -1.19], "O71": [-2.99, 0.54, 0.01], "Al167": [0.53, -2.95, -0.87], "O201": [1.46, -2.72, 0.57], "O79": [-1.54, 2.48, -1.23], "Al183": [-1.07, -1.13, -2.79], "O234": [-0.96, -3.12, -0.04], "O205": [-0.81, 0.55, -3.26], "O269": [2.47, 1.81, 2.03], "O239": [2.19, 3.32, -0.76], "Al162": [2.25, 3.61, 1.17], "O222": [0.77, 3.73, 2.28], "O207": [2.15, 5.41, 0.64], "O123": [3.94, 4.08, 1.59]}}, "change of HSE06's formation energy in a cell of twice the area, eV": 0.0, "higher_forms_without_the_electronic_search": {"HSE06": [{"eV_higher": 0.14, "net_spin_moment_mu_B": 0, "new_bonds_angstrom": {"O82–Al176": 2.2, "O107–Ga271": 2.3, "O251–Ga271": 2.19}, "broken_bonds_angstrom": {"O82–Al149": 2.58}}], "r²SCAN": [{"eV_higher": 0.14, "net_spin_moment_mu_B": 0, "new_bonds_angstrom": {"O107–Ga271": 2.23, "O251–Ga271": 2.19}}, {"eV_higher": 0.39, "net_spin_moment_mu_B": 0, "new_bonds_angstrom": {"O98–Al182": 2.08, "O107–Ga271": 2.07, "Al145–O205": 1.95, "Al190–O211": 1.91, "O251–Ga271": 2.19}, "broken_bonds_angstrom": {"Al145–O211": 3.16, "Al171–O205": 3.57, "Al176–O228": 2.62}}]}}], "charges_tried_and_not_held": {"r²SCAN": {"0": "an electron lay in the stack's own empty states, wholly or in part"}}, "agreement_of_the_functionals": {"formation_energies_of_one_sign": "3 of 3"}, "run_times": ["r²SCAN relaxation in our DFT code (270 atoms): 71 s on 16 vCPUs (AMD EPYC).", "search of the defect's forms with the learned potential PET-MAD, 2 runs (271 atoms): 297 to 409 s each on 16 vCPUs (Intel Xeon).", "r²SCAN single point with a search for lower states in our DFT code (270 atoms): 135 s on 16 vCPUs (AMD EPYC).", "r²SCAN rough single points on the proposed forms in our DFT code, 6 runs (271 atoms): 150 to 176 s each on 16 vCPUs (AMD EPYC 9755, Intel Xeon 6975P-C).", "r²SCAN relaxation in our DFT code, 30 runs (270 to 271 atoms): 12 to 37 s each on one H100.", "relaxations with a learned potential, and not DFT, 6 runs (271 atoms): 10 to 20 s each on one shared H100.", "r²SCAN single point with a search for lower states in our DFT code, 5 runs (271 atoms): 13 to 21 s each on one H100.", "HSE06 relaxation in our DFT code (270 atoms): 19 s on one H200.", "HSE06 single point with a search for lower states in our DFT code (270 atoms): 35 s on one H200.", "HSE06 relaxation in our DFT code, 8 runs (271 to 541 atoms): 18 to 120 s each on one H100.", "HSE06 single point with a search for lower states in our DFT code, 5 runs (271 atoms): 39 to 51 s each on one H100.", "HISS single point with a search for lower states in our DFT code, 4 runs (270 to 271 atoms): 53 to 73 s each on one H100.", "TASK single point with a search for lower states in our DFT code, 3 runs (271 atoms): 13 to 17 s each on one H100.", "TASK single point with a search for lower states in our DFT code (270 atoms): 129 s on 16 vCPUs (AMD EPYC).", "HSE06 relaxation in our DFT code (540 atoms): 555 s on 60 vCPUs (Intel Xeon)."]}